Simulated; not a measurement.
{"conductor": "Rh (fcc)", "space_group": "Fm-3m (225)", "shape": "a free-standing (110) film", "atoms_in_the_bare_cut's_repeat": "Rh9", "nominal_thickness_nm_at_r²SCAN's_lattice": 1.21, "series": ["The (110) films of Rh (fcc)", "Conductors' bare films of about 1.15 nm in thickness"], "about": "The ballistic conductance counts the channels that are open along the current, with the atoms at rest. It's the most that this perfect periodic structure could pass, with ideal contacts, and isn't a resistivity: a real line conducts far less once it's longer than a mean free path, and roughness can scatter its surface's states most.", "method": "Plane-wave PAW DFT in VASP, in r²SCAN, PBEsol, RPBE and PBEsol+SOC, at 450 eV, with the datasets Rh_pv, about 15 Å of vacuum and no dipole correction. The structure is r²SCAN's, and in PBEsol and RPBE it's scaled evenly to that method's own bulk volume, without being relaxed again. PBEsol+SOC adds spin–orbit coupling to PBEsol's converged potential, without further self-consistency. The self-consistent run, which gives the work function, has a Gaussian smearing of 0.06 eV, and k-points that span 60 Å or more. In its fixed potential we took the bands and their slopes at 204 k-points in r²SCAN. Our own script then continued each level linearly across its cell of that mesh, found the chemical potential at 300 K, and averaged the number of open channels over the electrons' energies. The bulk's values are calculated likewise, along the same direction. The nominal thickness is that of a layer that holds the conductor's atoms at the bulk's mean volume for an atom. The excess energy is at 0 K, over as much of the bulk crystal as its atoms make. 1 fΩ m² is 10⁻¹⁵ Ω m², and one quantum is 77.5 µS.", "structure_found_by": "It's a flat cut through the crystal. It keeps r²SCAN's bulk lattice along its plane, in the shortest repeat. PBEsol relaxed all its atoms, both as cut and from a shaken start with no symmetry. The shaken one ended no lower, to within 5 meV, so r²SCAN then relaxed the other. Longer repeats and other packings weren't searched, so it needn't be the lowest form, and a real film might reconstruct or break up. r²SCAN's relaxation has 0.1 eV of smearing, and k-points that span 40 Å or more. With those it also tried a start with parallel moments and one with mixed signs. The cell is 0.022 eV lower with moments, so it was relaxed again with them, and the other methods start from those. Each method's final run also started from larger moments, whose state is taken, with no further relaxation, if it's over 3 meV lower. Another magnetic order may be lower still.", "tests": "Our sums gave free electrons' exact conductance within 1% in one, two and three dimensions, but they can miscount at a node or a small gap, usually upwards, unless the mesh there is very fine. Several metals' bulk conductances are within about 1% of those that a second code, our DFT code, gave by another method, and CoSi's and CuAl2's within 3%. A finer mesh moved most tested bulks' by at most about 1%. In seven films, of Cu, Ru, Mo, NiAl, MoP, CoSi and NbAs, a cutoff of 600 eV, 5 Å more vacuum, denser k-points or a finer mesh for the bands moved r²SCAN's conductance by at most 1.1%, its excess energy by 0.4% and its work function by 0.03 eV (0.7%). ", "lab_check": "The conductance hasn't been checked against measurements. The work functions missed our check, on 24 clean faces of ten elements, in films of 1.5 nm or more, against Derry, Kern and Worth's recommended values (as arXiv:1902.07811 quotes them). On average r²SCAN's were 0.28 eV (5.9%) off, PBEsol's 0.20 eV (4.2%) and RPBE's 0.41 eV (8.7%), mostly too low, where our mark was 5%. Their changes between faces were 38 to 43% off, against a mark of 35%, though about 89% had the right sign.", "doubts": ["Some of these results are doubtful; see the notes after them."], "results": {"r²SCAN": {"ballistic_conductance_along": {"[1-10]": {"in_quanta_of_2e2_over_h_per_nm_of_width": 26.1, "per_area_of_the_cross_section_per_fOhm_m2": 1.67, "the_bulk's_per_fOhm_m2": 2.31, "over_the_bulk's": 0.721, "quanta_with_the_chemical_potential_shifted_by_eV": {"-0.2": 26.3, "-0.1": 26.4, "+0.1": 26.6, "+0.2": 27.9}, "percent_in_the_up_spin": 57, "conductivity_over_the_bulk's_if_all_states_had_one_lifetime": 0.595}, "[001]": {"in_quanta_of_2e2_over_h_per_nm_of_width": 22.7, "per_area_of_the_cross_section_per_fOhm_m2": 1.45, "the_bulk's_per_fOhm_m2": 2.38, "over_the_bulk's": 0.612, "quanta_with_the_chemical_potential_shifted_by_eV": {"-0.2": 22.5, "-0.1": 22.5, "+0.1": 24.6, "+0.2": 26.3}, "percent_in_the_up_spin": 61, "conductivity_over_the_bulk's_if_all_states_had_one_lifetime": 0.44}}, "density_of_states_at_the_chemical_potential_per_eV_and_atom_of_the_conductor": 1.3, "the_bulk's_density_of_states": 1.23, "work_function_eV": 4.48, "excess_energy_eV_per_atom": 0.368, "excess_energy_per_nominal_surface_J_m2": 2.59, "moments_in_the_atoms'_spheres_muB": {"least": -0.05, "most": 0.78, "sum": 2.4}}, "PBEsol": {"lengths_scaled_by": 0.9935, "ballistic_conductance_along": {"[1-10]": {"in_quanta_of_2e2_over_h_per_nm_of_width": 27.3, "per_area_of_the_cross_section_per_fOhm_m2": 1.76, "the_bulk's_per_fOhm_m2": 2.33, "over_the_bulk's": 0.755, "quanta_with_the_chemical_potential_shifted_by_eV": {"-0.2": 25.2, "-0.1": 26.5, "+0.1": 27.2, "+0.2": 28.4}, "conductivity_over_the_bulk's_if_all_states_had_one_lifetime": 0.572}, "[001]": {"in_quanta_of_2e2_over_h_per_nm_of_width": 25.1, "per_area_of_the_cross_section_per_fOhm_m2": 1.62, "the_bulk's_per_fOhm_m2": 2.39, "over_the_bulk's": 0.676, "quanta_with_the_chemical_potential_shifted_by_eV": {"-0.2": 20.1, "-0.1": 23.0, "+0.1": 25.2, "+0.2": 26.2}, "conductivity_over_the_bulk's_if_all_states_had_one_lifetime": 0.408}}, "density_of_states_at_the_chemical_potential_per_eV_and_atom_of_the_conductor": 1.56, "the_bulk's_density_of_states": 1.24, "work_function_eV": 4.64, "excess_energy_eV_per_atom": 0.4, "excess_energy_per_nominal_surface_J_m2": 2.86, "moments_in_the_atoms'_spheres_muB": "none"}, "RPBE": {"lengths_scaled_by": 1.0128, "ballistic_conductance_along": {"[1-10]": {"in_quanta_of_2e2_over_h_per_nm_of_width": 26.5, "per_area_of_the_cross_section_per_fOhm_m2": 1.68, "the_bulk's_per_fOhm_m2": 2.26, "over_the_bulk's": 0.742, "quanta_with_the_chemical_potential_shifted_by_eV": {"-0.2": 24.8, "-0.1": 25.6, "+0.1": 27.0, "+0.2": 29.2}, "conductivity_over_the_bulk's_if_all_states_had_one_lifetime": 0.561}, "[001]": {"in_quanta_of_2e2_over_h_per_nm_of_width": 25.1, "per_area_of_the_cross_section_per_fOhm_m2": 1.59, "the_bulk's_per_fOhm_m2": 2.33, "over_the_bulk's": 0.682, "quanta_with_the_chemical_potential_shifted_by_eV": {"-0.2": 19.4, "-0.1": 21.9, "+0.1": 25.0, "+0.2": 26.8}, "conductivity_over_the_bulk's_if_all_states_had_one_lifetime": 0.41}}, "density_of_states_at_the_chemical_potential_per_eV_and_atom_of_the_conductor": 1.73, "the_bulk's_density_of_states": 1.38, "work_function_eV": 4.34, "excess_energy_eV_per_atom": 0.31, "excess_energy_per_nominal_surface_J_m2": 2.13, "moments_in_the_atoms'_spheres_muB": "none"}, "PBEsol+SOC": {"lengths_scaled_by": 0.9935, "ballistic_conductance_along": {"[1-10]": {"in_quanta_of_2e2_over_h_per_nm_of_width": 25.6, "per_area_of_the_cross_section_per_fOhm_m2": 1.65, "the_bulk's_per_fOhm_m2": 2.28, "over_the_bulk's": 0.723, "quanta_with_the_chemical_potential_shifted_by_eV": {"-0.2": 24.3, "-0.1": 25.3, "+0.1": 25.1, "+0.2": 26.2}, "conductivity_over_the_bulk's_if_all_states_had_one_lifetime": 0.518}, "[001]": {"in_quanta_of_2e2_over_h_per_nm_of_width": 22.1, "per_area_of_the_cross_section_per_fOhm_m2": 1.42, "the_bulk's_per_fOhm_m2": 2.35, "over_the_bulk's": 0.606, "quanta_with_the_chemical_potential_shifted_by_eV": {"-0.2": 18.5, "-0.1": 20.4, "+0.1": 21.9, "+0.2": 21.5}, "conductivity_over_the_bulk's_if_all_states_had_one_lifetime": 0.322}}, "density_of_states_at_the_chemical_potential_per_eV_and_atom_of_the_conductor": 1.58, "the_bulk's_density_of_states": 1.24}}, "agreement_on_the_conductance_per_area": {"[1-10]": {"range_across_methods_as_percent_of_their_mean": 6, "it_is": "below the bulk's in every method"}, "[001]": {"range_across_methods_as_percent_of_their_mean": 13, "it_is": "below the bulk's in every method"}}, "inside_the_film": {"about": "In r²SCAN. The shares of the conductance along [1-10] weigh each state by its projections on the atoms' spheres, which favour d orbitals.", "layers": 9, "spacings_of_the_top_layers_in_the_bulk_and_here_A": [[1.345, 1.212], [1.345, 1.371], [1.345, 1.367]], "percent_of_the_conductance_by_layer_from_the_top": [["Rh", 11.8], ["Rh", 11.2], ["Rh", 10.7], ["Rh", 10.8], ["Rh", 11.0], ["Rh", 10.8], ["Rh", 10.7], ["Rh", 11.2], ["Rh", 11.8]]}, "structure_in_r²SCAN": {"repeat_A": [[2.6902, 0.0, 0.0], [0.0, 3.8045, 0.0]], "currents'_directions": {"[1-10]": [1.0, 0.0, 0.0], "[001]": [0.0, 1.0, 0.0]}, "atoms_A": [["Rh", 0.0, 0.0, 7.629], ["Rh", 1.345, 1.902, 8.841], ["Rh", 0.0, 0.0, 10.213], ["Rh", 1.345, 1.902, 11.58], ["Rh", 0.0, 0.0, 12.9], ["Rh", 1.345, 1.902, 14.22], ["Rh", 0.0, 0.0, 15.587], ["Rh", 1.345, 1.902, 16.959], ["Rh", 0.0, 0.0, 18.171]], "their_moments_muB": [0.72, 0.4, 0.0, -0.08, -0.04, -0.08, 0.0, 0.4, 0.72]}, "notes_on_the_results": {"doubts": ["It has moments in r²SCAN, unlike the bulk in these runs. r²SCAN tends to overestimate a metal's moments, so they may be too large or spurious.", "The methods differ by over half on the largest moment, which is part of their spread."]}, "run_times": ["r²SCAN relaxation of a bulk crystal, in VASP, 2 runs (1 atoms): 15 to 30 s each on 16 vCPUs (AMD EPYC).", "r²SCAN bands of a bulk crystal, in VASP (1 atoms): 231 s on 16 vCPUs (Intel Xeon).", "PBEsol relaxation of a bulk crystal, in VASP, 2 runs (1 atoms): 5 to 12 s each on 16 vCPUs (AMD EPYC).", "PBEsol bands of a bulk crystal, in VASP (1 atoms): 99 s on 16 vCPUs (AMD EPYC).", "RPBE relaxation of a bulk crystal, in VASP, 2 runs (1 atoms): 14 to 16 s each on 16 vCPUs (AMD EPYC).", "RPBE bands of a bulk crystal, in VASP (1 atoms): 103 s on 16 vCPUs (AMD EPYC).", "PBEsol bands with spin–orbit coupling of a bulk crystal, in VASP (1 atoms): 323 s on 16 vCPUs (AMD EPYC).", "PBEsol relaxation of a film, in VASP, 2 runs (9 atoms): 202 to 231 s each on 16 vCPUs (AMD EPYC).", "r²SCAN relaxation of a film, in VASP, 2 runs (9 atoms): 489 to 1,986 s each on 16 vCPUs (Intel Xeon).", "r²SCAN single point of a film, in VASP, 3 runs (9 atoms): 760 to 2,124 s each on 16 vCPUs (Intel Xeon).", "r²SCAN bands of a film, in VASP (9 atoms): 4,309 s on 16 vCPUs (AMD EPYC).", "r²SCAN single point of a bulk crystal, in VASP (1 atoms): 80 s on 16 vCPUs (AMD EPYC).", "PBEsol bands of a film, in VASP (9 atoms): 1,729 s on 16 vCPUs (Intel Xeon).", "PBEsol single point of a film, in VASP (9 atoms): 378 s on 16 vCPUs (Intel Xeon).", "PBEsol single point of a bulk crystal, in VASP (1 atoms): 42 s on 16 vCPUs (Intel Xeon).", "RPBE bands of a film, in VASP (9 atoms): 1,089 s on 16 vCPUs (Intel Xeon).", "RPBE single point of a film, in VASP (9 atoms): 445 s on 16 vCPUs (Intel Xeon).", "RPBE single point of a bulk crystal, in VASP (1 atoms): 30 s on 16 vCPUs (AMD EPYC).", "PBEsol bands with spin–orbit coupling of a film, in VASP (9 atoms): 1,824 s on 16 vCPUs (Intel Xeon)."]}